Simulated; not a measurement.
{"film": "amorphous In–Ga oxide (In:Ga = 1:1)", "defect": "one added H", "series": "Added H atoms in amorphous In–Ga oxide (In:Ga = 1:1), from site to site", "method": "Plane-wave PAW DFT in our DFT code, at the one k-point (¼, ¼, ¼) and at the film's own fixed lattice. r²SCAN found the structures, with the middle of a smooth cutoff at 330 eV in the searches and then at 540 eV. HSE06, DD-PBE0 and HISS are single points at those structures, at 510 eV. DD-PBE0 has 1/ε∞ = 0.275 of exact exchange, by the film's calculated ε∞, and HISS is a double range-separated hybrid. An even number of electrons was relaxed without spin, and then tested for a lower magnetic state in r²SCAN, but in the hybrids only at saddles with a narrow gap. \"HSE06, relaxed\" is no single point, but has each structure converged again in HSE06. At each charge DFT relaxed starting structures about the site, and for a full shell that stayed there a learned potential proposed more. The lowest form at the site was taken, which needn't be the lowest in the cell. Where hops were searched, it then settled, step by step, into any lower minimum that it reaches with its electrons kept, either over less than 0.2 eV or, if that minimum is no hop away, by a way no higher than its lowest hop. Values are for the settled form unless they say otherwise. H was searched throughout one sphere, of radius 3.5 Å about an O, so its forms lie at different places. At +1 it's a hydroxyl. At −1 it was searched as H⁻ on metal, and separately as a hydroxyl beside two electrons that metals trap within 4.2 Å of the H, and a level takes the lower of those in each method unless it says otherwise. That second search mostly began by drawing two metals together as the O between them made way. It had no learned potential, hops or settling, so how fast its form arises is unknown, and charge 0 wasn't started from it. A hop moves an O or H by over 1.5 Å to another site, or changes what an H is bonded to. It keeps any trapped electrons at every minimum and saddle on its way, and in r²SCAN has a barrier back of at least 0.15 eV. Its barrier is r²SCAN's highest saddle over the start, with no zero-point energy or correction for images. Where it has several, those within 0.1 eV of that one were tested too, and some lower ones, as where its prefactor is large. Its rate adds the waiting time over any of them that lengthens the wait by a quarter or more in some method. An untested one may still be the slowest. A rate is along that one way, and counts no time in any minimum but the start. A hop's end may fall further. A single hop may be undone, so these aren't the activation energies of diffusion. Climbing-image nudged elastic bands (NEBs) ran towards the likeliest neighbouring minima. A saddle was sought at each hump, and any that converged was relaxed down both sides, until saddles, or NEBs with no hump, joined the two ends, or a few rounds had run. The lowest hops found are given, with each sort of end in turn. Rates are from harmonic transition-state theory with quantum modes and no thermal expansion, times Skodje and Truhlar's tunnelling factor for a parabolic barrier. A prefactor is one saddle's rate divided by exp(−barrier/kT), so it includes the zero-point energy, which the barrier leaves out. Every method's rate has r²SCAN's prefactor, in which any other mode within 15 cm⁻¹ of zero counts as 15. The modes are the whole cell's, at the lower cutoff. Structures and charges are r²SCAN's. In, Ga and Zn count as bonded to O within 2.65, 2.35 and 2.5 Å, and to H within 2.45, 2.2 and 2.25. A bond to O is broken or made if it passes that by 0.15 Å on both sides. Coordinates are in Å from the O, the vacant site, the H or the middle of two H.", "film's_making": "The film is modelled by 8 cubic, periodic and stoichiometric cells of 180 atoms, with no surface and no hydrogen of their own. A learned potential cooled each from a melt, at 10 K/ps from 1,900 to 700 K, at no pressure. r²SCAN relaxed the cells to zero pressure, though a cube keeps a shear stress of about 1 GPa, and aged them: it put a vacancy (neutral, and +2) or a proton at each O, or a hydride beside each metal atom, relaxed, undid that and relaxed again, and kept any form that was over 0.04 eV lower with no O–O or metal–metal bond. A wider search can still find lower ones. A sputtered or ALD film isn't made so, and its structure may differ.", "known_errors": "At 34 sites r²SCAN's search was repeated with twice the effort and another seed. Of their 50 lowest barriers, 37 stayed within 0.05 eV. The rest moved by a median of 24%, and three several-fold, mostly as the defect began in another form. At the full cutoff and with opposite finite differences, 12 hops' r²SCAN prefactors moved by 0.08 of a decade (root mean square; 20%), but the harmonic approximation itself wasn't tested. Converged again in cells eight times as large, in r²SCAN at the lower cutoff, 61 barriers moved by 0.10 eV (root mean square; 12% of their mean), and most where the defect rearranges the film widely. Nine more had saddles whose filled level lay over r²SCAN's conduction edge or within 0.3 eV of it, and at least four of those ionised. Even with their electrons kept at the defect, the nine fell by 25% on average (17% in HSE06 at those structures), and two by over 75%. At the same structures, 31 r²SCAN barriers differed in VASP by 0.05 eV (root mean square; 6%). Against the RPA at the same structures, 36 barriers of defects with H were on average 12% lower in r²SCAN, and 7 to 8% in HSE06 and DD-PBE0, while HISS's scattered by 12%. For 24 of bare vacancies, the root mean square difference was 5% in HSE06 and DD-PBE0, 10% in r²SCAN and 14% in HISS. ", "lab_check": "We found no measurement of single hops in a film, or of H⁻'s, so only H⁺'s long-range diffusion was tested. For H⁺ in crystalline In₂O₃, HSE06's diffusivity at 450 °C was 6 times the measured one, within our bar of 30 times, but its activation energy was 44% (0.21 eV) too high, which misses our bar of 25%. In amorphous InGaZnO₄, HSE06's diffusivity (a geometric mean of eight cells) was off from four measured ones by a factor of 12 (from the logarithms' root mean square), within the bar of 30, being about 12 times too low at 100 °C and 19 times too high at 400. Its activation energy was 54% (0.44 eV) over the slope through those four, which misses the bar of 25%, and the other methods' were 46 to 68% over. The search was widened after the first comparison, in which HSE06 had a factor of 14 and 61%. The four are from one study, by way of a later paper's figure, of films rich in H whose ratio we took to be 1:1:1, and don't lie on one line: deuterium's slope up to 200 °C is 0.89 eV, and H's from 300 °C is 1.29. In crystalline ZnO, where we set no bar as measured slopes disagree, HSE06's diffusivity at 300 °C was about 85 times two measured ones, which traps may lower. Models of films' anneals and transistors' drift that were built on like calculations have missed their tests against measurements.", "cell": {"atoms": "In36 Ga36 O108", "side_Å": 13.26, "film's_density_g/cm³": 6.02}, "site": "cell 7, site 87, an O that was chosen at random, apart from its cell's others", "charges": [{"charge": "+1", "start": {"hydrogen_is": "a hydroxyl", "hydrogen": [{"nearest_O_Å": 0.977, "next_O_Å": 1.9, "between_those_O_Å": 2.76, "nearest_O's_metals": "Ga at 1.92 Å (4 O), Ga at 1.98 Å (4 O)", "Bader_charge_e": 0.61}]}, "search": "17 relaxations at neighbouring places, 38 NEBs and 46 saddles", "hops": [{"hop": "the proton moves to another O", "saddles_on_the_way": 1, "H_moves_Å": [1.1], "film's_change": {"furthest_move": "O by 0.82 Å", "move_over_0.5_Å": "4 O and 2 Ga", "bonds_broken": "2 In–O and 1 Ga–O", "bonds_made": "1 In–O and 4 Ga–O"}, "saddle": {"its_unstable_mode_moves_most": "H", "hydrogen": [{"nearest_O_Å": 1.107, "next_O_Å": 1.36, "between_those_O_Å": 2.42, "nearest_O's_metals": "Ga at 1.94 Å (5 O), Ga at 2.01 Å (4 O), In at 2.21 Å (6 O)", "Bader_charge_e": 0.63}], "atoms_within_3.5_Å_of_the_moving_H_xyz": "H 0.00 0.00 0.00; O 0.92 0.15 -0.60; O -1.33 0.04 0.30; Ga -0.30 0.70 -2.01; Ga 1.07 -1.76 -1.21; Ga -1.33 1.40 1.61; O 0.28 2.22 1.22; O 0.80 -2.40 0.47; O -0.41 -1.34 -2.16; In 2.23 1.47 0.60; Ga -2.50 -1.42 0.43; O 0.04 2.70 -1.91; O 2.52 0.10 2.16; O -1.16 0.55 3.22", "imaginary_wavenumber_cm⁻¹": 204}, "end": {"hydrogen_is": "a hydroxyl", "hydrogen": [{"nearest_O_Å": 0.974, "next_O_Å": 2.09, "between_those_O_Å": 2.63, "nearest_O's_metals": "Ga at 1.96 Å (5 O), In at 2.21 Å (6 O)", "Bader_charge_e": 0.59}]}, "end_over_the_start_eV": {"r²SCAN": 0.04, "HSE06": 0.17, "DD-PBE0": 0.21, "HISS": 0.37, "HSE06, relaxed": 0.15}, "barrier_eV": {"r²SCAN": 0.39, "HSE06": 0.44, "DD-PBE0": 0.47, "HISS": 0.57, "HSE06, relaxed": 0.44}, "barrier's_range_across_methods": {"eV": 0.18, "percent_of_their_mean": 39}, "zero-point_change_eV": -0.1, "rates": {"100 °C": {"prefactor_THz": 89.0, "log10_of_the_rate_per_second": {"r²SCAN": 8.7, "HSE06": 8.0, "DD-PBE0": 7.7, "HISS": 6.3, "HSE06, relaxed": 8.1}, "range_in_decades": 2.5, "H's_rate_over_D's": 2.2}, "250 °C": {"prefactor_THz": 40.0, "log10_of_the_rate_per_second": {"r²SCAN": 9.9, "HSE06": 9.3, "DD-PBE0": 9.1, "HISS": 8.1, "HSE06, relaxed": 9.4}, "range_in_decades": 1.8, "H's_rate_over_D's": 1.8}, "400 °C": {"prefactor_THz": 25.0, "log10_of_the_rate_per_second": {"r²SCAN": 10.5, "HSE06": 10.1, "DD-PBE0": 9.9, "HISS": 9.1, "HSE06, relaxed": 10.1}, "range_in_decades": 1.4, "H's_rate_over_D's": 1.6}}}, {"hop": "the proton moves to another O", "saddles_on_the_way": 2, "H_moves_Å": [3.34], "film's_change": {"furthest_move": "O by 0.52 Å", "move_over_0.5_Å": "1 O", "bonds_broken": "2 Ga–O", "bonds_made": "1 Ga–O"}, "saddle": {"its_unstable_mode_moves_most": "H", "hydrogen": [{"nearest_O_Å": 1.149, "next_O_Å": 1.31, "between_those_O_Å": 2.42, "nearest_O's_metals": "Ga at 1.87 Å (4 O), In at 2.16 Å (6 O), In at 2.62 Å (5 O)", "Bader_charge_e": 0.62}], "atoms_within_3.5_Å_of_the_moving_H_xyz": "H 0.00 0.00 0.00; O -0.33 0.86 0.69; O 0.82 -0.86 -0.57; Ga 1.40 0.73 1.41; Ga 0.03 -2.54 -0.28; In -0.83 2.50 -0.61; Ga 1.92 -0.45 -2.12; O -2.12 1.29 -1.62; O 1.35 -0.61 2.60; O -0.53 -2.62 1.52; O -1.28 -2.50 -1.58; O 2.96 1.17 0.64; In -2.64 0.89 1.94; In -1.11 0.64 -3.25", "imaginary_wavenumber_cm⁻¹": 637}, "end": {"hydrogen_is": "a hydroxyl", "hydrogen": [{"nearest_O_Å": 0.974, "next_O_Å": 2.29, "between_those_O_Å": 2.82, "nearest_O's_metals": "Ga at 1.95 Å (4 O), In at 2.24 Å (6 O), In at 2.64 Å (5 O)", "Bader_charge_e": 0.58}]}, "end_over_the_start_eV": {"r²SCAN": 0.11, "HSE06": 0.1, "DD-PBE0": 0.1, "HISS": 0.1, "HSE06, relaxed": 0.09}, "barrier_eV": {"r²SCAN": 0.71, "HSE06": 0.7, "DD-PBE0": 0.71, "HISS": 0.73, "HSE06, relaxed": 0.68}, "barrier's_range_across_methods": {"eV": 0.05, "percent_of_their_mean": 7}, "zero-point_change_eV": -0.11, "rates": {"100 °C": {"prefactor_THz": 1500.0, "log10_of_the_rate_per_second": {"r²SCAN": 5.6, "HSE06": 5.7, "DD-PBE0": 5.6, "HISS": 5.3, "HSE06, relaxed": 6.0}, "range_in_decades": 0.6, "H's_rate_over_D's": 3.6}, "250 °C": {"prefactor_THz": 580.0, "log10_of_the_rate_per_second": {"r²SCAN": 7.9, "HSE06": 8.0, "DD-PBE0": 7.9, "HISS": 7.7, "HSE06, relaxed": 8.2}, "range_in_decades": 0.5, "H's_rate_over_D's": 2.6}, "400 °C": {"prefactor_THz": 350.0, "log10_of_the_rate_per_second": {"r²SCAN": 9.2, "HSE06": 9.3, "DD-PBE0": 9.2, "HISS": 9.1, "HSE06, relaxed": 9.4}, "range_in_decades": 0.4, "H's_rate_over_D's": 2.1}}}, {"hop": "the proton moves to another O", "saddles_on_the_way": 1, "H_moves_Å": [2.65], "film's_change": {"furthest_move": "Ga by 0.78 Å", "move_over_0.5_Å": "1 Ga and 1 O", "bonds_broken": "2 Ga–O", "bonds_made": "1 Ga–O"}, "saddle": {"its_unstable_mode_moves_most": "H", "hydrogen": [{"nearest_O_Å": 1.192, "next_O_Å": 1.28, "between_those_O_Å": 2.47, "nearest_O's_metals": "Ga at 1.86 Å (4 O), In at 2.10 Å (5 O)", "Bader_charge_e": 0.62}], "atoms_within_3.5_Å_of_the_moving_H_xyz": "H 0.00 0.00 0.00; O 0.51 -0.53 -0.94; O -0.42 0.62 1.04; Ga -1.62 -0.75 1.47; Ga 2.19 -0.72 -0.17; Ga 0.95 1.85 -1.03; O 2.25 1.14 0.06; O -0.61 1.79 -1.98; O -0.77 -2.38 1.25; O 1.87 -1.57 1.41; O -2.78 -0.56 0.05; Ga -0.24 2.01 2.35; In -0.02 -1.73 -2.58", "imaginary_wavenumber_cm⁻¹": 980}, "end": {"hydrogen_is": "a hydroxyl", "hydrogen": [{"nearest_O_Å": 0.997, "next_O_Å": 1.71, "between_those_O_Å": 2.69, "nearest_O's_metals": "Ga at 1.88 Å (4 O), In at 2.11 Å (5 O)", "Bader_charge_e": 0.62}]}, "end_over_the_start_eV": {"r²SCAN": 0.01, "HSE06": 0.03, "DD-PBE0": 0.04, "HISS": 0.05, "HSE06, relaxed": -0.02}, "barrier_eV": {"r²SCAN": 0.73, "HSE06": 0.77, "DD-PBE0": 0.78, "HISS": 0.82, "HSE06, relaxed": 0.77}, "barrier's_range_across_methods": {"eV": 0.09, "percent_of_their_mean": 11}, "zero-point_change_eV": -0.13, "rates": {"100 °C": {"prefactor_THz": 590.0, "log10_of_the_rate_per_second": {"r²SCAN": 4.9, "HSE06": 4.4, "DD-PBE0": 4.2, "HISS": 3.7, "HSE06, relaxed": 4.4}, "range_in_decades": 1.2, "H's_rate_over_D's": 5.2}, "250 °C": {"prefactor_THz": 150.0, "log10_of_the_rate_per_second": {"r²SCAN": 7.1, "HSE06": 6.8, "DD-PBE0": 6.6, "HISS": 6.3, "HSE06, relaxed": 6.8}, "range_in_decades": 0.8, "H's_rate_over_D's": 3.1}, "400 °C": {"prefactor_THz": 77.0, "log10_of_the_rate_per_second": {"r²SCAN": 8.4, "HSE06": 8.1, "DD-PBE0": 8.0, "HISS": 7.8, "HSE06, relaxed": 8.1}, "range_in_decades": 0.6, "H's_rate_over_D's": 2.4}}}]}, {"charge": "−1", "start": {"hydrogen_is": "H on metal", "hydrogen": [{"nearest_O_Å": 2.454, "its_metals": "Ga at 1.54 Å (3 O)", "Bader_charge_e": -0.39}]}, "search": "22 relaxations at neighbouring places, 16 NEBs and 23 saddles", "ionising": "It can give electrons to the conduction band, as it becomes a hydroxyl. In r²SCAN the lowest such way found has its top 0.92 eV over the start. That is only an upper bound, and has no rate, since the band lies well over its true edge at this k-point.", "hops": [{"hop": "H moves among the metals", "saddles_on_the_way": 2, "H_moves_Å": [2.21], "film's_change": {"furthest_move": "O by 1.53 Å", "move_over_0.5_Å": "3 O, 1 Ga and 1 In", "bonds_broken": "2 In–O", "bonds_made": "1 In–O and 2 Ga–O"}, "saddle": {"its_unstable_mode_moves_most": "O", "hydrogen": [{"nearest_O_Å": 2.321, "its_metals": "Ga at 1.73 Å (4 O), In at 1.77 Å (4 O)", "Bader_charge_e": -0.41}], "moving_O's_metals": "Ga at 1.88 Å (4 O), In at 2.10 Å (5 O)", "atoms_within_3.5_Å_of_the_moving_O_xyz": "O 0.00 0.00 0.00; Ga 1.32 0.10 -1.34; In -0.99 0.05 1.85; H 2.68 -0.06 -0.28; O 0.14 0.16 -2.79; In -1.62 -0.83 -2.17; In 2.58 -0.24 1.49; O -0.53 2.07 2.13; O -1.04 -2.56 -1.30; O 1.93 -1.72 -1.71; O -0.95 -1.98 2.22; O 2.18 1.85 -1.76", "imaginary_wavenumber_cm⁻¹": 118}, "end": {"hydrogen_is": "H on metal", "hydrogen": [{"nearest_O_Å": 2.231, "its_metals": "In at 1.73 Å (4 O), Ga at 1.84 Å (4 O)", "Bader_charge_e": -0.41}]}, "end_over_the_start_eV": {"r²SCAN": 0.53, "HSE06": 0.62, "DD-PBE0": 0.68, "HISS": 0.96}, "barrier_eV": {"r²SCAN": 0.77, "HSE06": 0.85, "DD-PBE0": 0.9, "HISS": 1.13, "HSE06, relaxed": 0.84}, "barrier's_range_across_methods": {"eV": 0.36, "percent_of_their_mean": 40}, "zero-point_change_eV": -0.06, "rates": {"100 °C": {"prefactor_THz": 20.0, "log10_of_the_rate_per_second": {"r²SCAN": 2.9, "HSE06": 1.8, "DD-PBE0": 1.1, "HISS": -2.0, "HSE06, relaxed": 1.9}, "range_in_decades": 4.9, "H's_rate_over_D's": 1.0}, "250 °C": {"prefactor_THz": 15.0, "log10_of_the_rate_per_second": {"r²SCAN": 5.8, "HSE06": 5.0, "DD-PBE0": 4.5, "HISS": 2.3, "HSE06, relaxed": 5.1}, "range_in_decades": 3.5, "H's_rate_over_D's": 1.0}, "400 °C": {"prefactor_THz": 13.0, "log10_of_the_rate_per_second": {"r²SCAN": 7.4, "HSE06": 6.7, "DD-PBE0": 6.4, "HISS": 4.7, "HSE06, relaxed": 6.8}, "range_in_decades": 2.7, "H's_rate_over_D's": 1.0}}, "notes": ["At the end, relaxing in HSE06 led to another structure, with a move of 1.1 Å, so that has no value."]}, {"hop": "H moves among the metals", "saddles_on_the_way": 3, "H_moves_Å": [3.2], "film's_change": {"furthest_move": "O by 1.48 Å", "move_over_0.5_Å": "5 O and 1 Ga", "bonds_broken": "2 In–O", "bonds_made": "4 Ga–O"}, "saddle": {"its_unstable_mode_moves_most": "H", "hydrogen": [{"nearest_O_Å": 2.239, "its_metals": "In at 1.76 Å (5 O), Ga at 2.14 Å (4 O)", "Bader_charge_e": -0.42}], "atoms_within_3.5_Å_of_the_moving_H_xyz": "H 0.00 0.00 0.00; In -0.44 0.38 1.66; Ga -1.58 0.80 -1.19; O -1.02 -0.92 -1.76; O 1.85 -0.26 -1.32; Ga 0.71 -1.77 -1.47; O -2.37 0.76 0.52; O 1.69 0.33 1.98; O -0.61 2.43 -1.51; O -0.06 -1.76 2.37; O -0.24 2.65 1.54; In 3.10 0.18 0.28; Ga -2.16 -2.38 -1.36", "imaginary_wavenumber_cm⁻¹": 270}, "end": {"hydrogen_is": "H on metal", "hydrogen": [{"nearest_O_Å": 2.318, "its_metals": "Ga at 1.68 Å (5 O), In at 2.10 Å (5 O)", "Bader_charge_e": -0.49}]}, "end_over_the_start_eV": {"r²SCAN": 0.25, "HSE06": 0.37, "DD-PBE0": 0.44, "HISS": 0.76, "HSE06, relaxed": 0.36}, "barrier_eV": {"r²SCAN": 0.78, "HSE06": 0.85, "DD-PBE0": 0.9, "HISS": 1.18, "HSE06, relaxed": 0.84}, "barrier's_range_across_methods": {"eV": 0.4, "percent_of_their_mean": 44}, "zero-point_change_eV": -0.11, "rates": {"100 °C": {"prefactor_THz": 170.0, "log10_of_the_rate_per_second": {"r²SCAN": 3.7, "HSE06": 2.8, "DD-PBE0": 2.0, "HISS": -1.7, "HSE06, relaxed": 2.9}, "range_in_decades": 5.4, "H's_rate_over_D's": 1.5}, "250 °C": {"prefactor_THz": 92.0, "log10_of_the_rate_per_second": {"r²SCAN": 6.4, "HSE06": 5.8, "DD-PBE0": 5.3, "HISS": 2.6, "HSE06, relaxed": 5.9}, "range_in_decades": 3.8, "H's_rate_over_D's": 1.4}, "400 °C": {"prefactor_THz": 70.0, "log10_of_the_rate_per_second": {"r²SCAN": 8.0, "HSE06": 7.5, "DD-PBE0": 7.1, "HISS": 5.0, "HSE06, relaxed": 7.5}, "range_in_decades": 3.0, "H's_rate_over_D's": 1.3}}}]}], "note_on_the_runs": "A run of rough relaxations has up to four, with the time of all and the steps of the longest.", "run_times": ["rough r²SCAN relaxations of a search, in our DFT code, 11 runs (181 atoms): 96 to 523 s each on 8 vCPUs (AMD EPYC).", "rough r²SCAN bands, with their saddles and descents, in our DFT code, 54 runs (181 atoms): 191 to 2,675 s each on 8 vCPUs (AMD EPYC, Intel Xeon).", "r²SCAN saddle search and single point, in our DFT code, 6 runs (181 atoms): 297 to 387 s each on 8 vCPUs (AMD EPYC).", "single points in HSE06, DD-PBE0, HISS, with the search for lower states, in our DFT code, 10 runs (181 atoms): 39 to 51 s each on one H200.", "HSE06 saddle search and single point, in our DFT code, 5 runs (181 atoms): 30 to 40 s each on one H200.", "r²SCAN relaxation and single point, in our DFT code, 5 runs (181 atoms): 249 to 337 s each on 8 vCPUs (AMD EPYC).", "HSE06 relaxation and single point, in our DFT code, 5 runs (181 atoms): 21 to 27 s each on one H200.", "the whole cell's rough r²SCAN force constants, by finite differences, in our DFT code, 7 runs (181 atoms): 180 to 245 s each on one H200."]}